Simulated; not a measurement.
{"property": "binding energies and charge levels of a defect pair", "host": "cubic BN", "formula": "BN", "space_group": "F-43m", "defect": "Si on a site of B next to Si on a site of B", "symbol": "Si_B–Si_B", "method": "The defects' values and the gaps are calculated by DFT, and not measured. The main ones are the hybrid HSE06's, with PBE0's and r²SCAN's beside them where those were obtained. The program is the DFT code, a plane-wave PAW code, at 420 eV, with one mean-value k-point in each supercell. In every functional the cell is held at r²SCAN's lattice, and the host's sites and the distances between them are r²SCAN's. At each charge r²SCAN relaxed many starts in the small cell (sites, bonds made or broken, spins and random moves), and the best of those in the main cell. HSE06 then relaxed the best few at the charges that might be stable, with further starts where a carrier might settle on one atom. PBE0, whose gap is wider, relaxed HSE06's lowest states again. Charged cells have Kumagai and Oba's correction (Phys. Rev. B 89, 195205), by our own code, with the static permittivity. Band edges are the perfect crystal's in the same functional, a hybrid's from a coarse mesh plus r²SCAN's change to a fine one, and they aren't shifted to the measured gap. As a check of the size, r²SCAN's lowest structures were relaxed again in the large cell. There is no spin–orbit coupling, dispersion term or vibrational energy. Each run's spin is collinear and fixed. Open shells with no net spin were tried only on dangling bonds in a covalent crystal, or where some moments had turned over by themselves. Holes on separate anions were mostly tried only with parallel spins, so their net spin is undecided.", "known_error": "Against 60 measured levels of pairs, most of them in Si and none a deep one in an oxide, this method's HSE06 missed by 0.09 eV on average and by at most 0.42, so close levels or spins may be in the wrong order, and 14 of the 60 came out metastable or at or beyond a band's edge. Against 18 measured binding energies HSE06 missed by 0.21 eV on average and by at most 0.74, nearly always binding too strongly. Other functionals' values weren't checked against measurements. Levels in wide-gap oxides and nitrides are probably less sure, since they move with the share of exact exchange. The large cell moved about 95% of r²SCAN's levels and bindings by 0.09 eV or less, though it tends to move a layered host's further. Searching 61 defects again, with three times the random moves, found a lower state in HSE06 for 5 of them, by 0.2 to 0.5 eV, and at 7 of 183 stable charges.", "definitions": "The two parts are nearest neighbours of their kinds of site, and an interstitial lies beside its partner or on an atom beside it. A binding energy is the separate parts' energy less the pair's, so it's positive where they attract. At a fixed charge the parts share it in the cheapest way that their counted states allow, which may leave a hole (h⁺) or an electron (e⁻) to the crystal. At a given Fermi level each has its own stable charge, and electrons come and go at that level. A neutral defect is the lowest of its neutral state and its charged ones with their carriers given to the crystal, at the band's edge or self-trapped. Each charge has the lowest sites, shape and spin that were found for it, so a level may join states on unlike sites. Levels are thermodynamic. Stable charges, structures and unlabelled values are HSE06's. A level at or just beyond an edge is of a localised state, and may lie inside the real gap, above all where HSE06's is too narrow. Another functional's values are for the same charges, from its own valence band, and may lie outside its own gap. They're left out where no such state was obtained in it, or its lowest isn't counted. A state isn't counted if a carrier has over 30% of its weight spread on the far half of the atoms, so shallow, hydrogen-like levels are missing, and such a donor or acceptor shows as charged across the gap. Nor is one in which the host breaks down at an extreme charge, by joining its anions with more holes than the parts bring or by further atoms leaving their sites, though most that have a milder charge's shape do count, as do most pairs with v_O at +2. Such states weren't searched in full. A state's energy is its cell's less the perfect cell's, with its electrons exchanged at the valence band's top and no reservoir for its atoms. Its nearest atoms are in Å from its middle. An atom's moment is the spin in its share of the cell, which can be a neighbour's dangling bond's. A small v is a vacancy.", "notes_with_values_in_HSE06_unless_they_name_another_method": [], "band_gap_eV": {"HSE06": 5.79, "PBE0": 6.56, "r2SCAN": 5.0}, "binding_energies": {"at_fixed_charge": [{"reaction": "Si_B(+1) + Si_B(+1) → Si_B–Si_B(+2)", "binding_eV": {"HSE06": -0.87, "PBE0": -0.87, "r2SCAN": -0.86, "r2SCAN_in_the_large_cell": -0.84}}, {"reaction": "Si_B(0) + Si_B(+1) → Si_B–Si_B(+1)", "binding_eV": {"HSE06": 0.85, "PBE0": 0.91, "r2SCAN": 0.83}}, {"reaction": "Si_B(-1) + Si_B(+1) → Si_B–Si_B(0)", "binding_eV": {"HSE06": 2.2, "PBE0": 2.18, "r2SCAN": 2.14, "r2SCAN_in_the_large_cell": 2.14}}], "by_fermi_level_in_HSE06": [{"fermi_level": "the valence band's top", "reaction": "Si_B(+1) + Si_B(+1) → Si_B–Si_B(+2)", "binding_eV": {"HSE06": -0.87}}, {"fermi_level": "mid-gap", "reaction": "Si_B(+1) + Si_B(+1) → Si_B–Si_B(+2)", "binding_eV": {"HSE06": -0.87}}, {"fermi_level": "the conduction band's bottom", "reaction": "Si_B(-1) + Si_B(-1) → Si_B–Si_B(0) + 2 e⁻", "binding_eV": {"HSE06": 2.07}}], "between_neutral_defects_in_HSE06": {"binding_eV": {"HSE06": 2.25}, "with_their_carriers_in_the_crystal": []}, "further_apart_in_r2SCAN": {"charge": 2, "about": "Some pairings beyond nearest neighbours, on the nearest pair's kinds of site, each relaxed once at its spin, with no search. A negative energy means that it's bound more strongly.", "pairings": [{"sites_apart_Å": 3.61, "energy_above_the_nearest_pair_eV": {"r2SCAN": -0.3}}]}}, "stable_charges_in_HSE06": [2, 1, 0], "charge_transition_levels": [{"transition": "(+2/+1)", "above_valence_band_eV": {"HSE06": 4.04, "PBE0": 4.42, "r2SCAN": 3.38, "r2SCAN_in_the_large_cell": 3.38}, "below_conduction_band_in_HSE06_eV": 1.76}, {"transition": "(+1/0)", "above_valence_band_eV": {"HSE06": 4.36, "PBE0": 4.74, "r2SCAN": 3.81, "r2SCAN_in_the_large_cell": 3.81}, "below_conduction_band_in_HSE06_eV": 1.44}], "parts_alone": {"Si_B": {"stable_charges_in_HSE06": [1, -1], "charge_transition_levels": [{"transition": "(+1/-1)", "above_valence_band_eV": {"HSE06": 5.73, "PBE0": 6.11, "r2SCAN": 5.1, "r2SCAN_in_the_large_cell": 5.09}, "below_conduction_band_in_HSE06_eV": 0.06}], "levels_of_metastable_charges_between": [{"transition": "(+1/0)", "above_valence_band_eV": {"HSE06": 5.76, "PBE0": 6.21, "r2SCAN": 5.07}, "below_conduction_band_in_HSE06_eV": 0.03}, {"transition": "(0/-1)", "above_valence_band_eV": {"HSE06": 5.7, "PBE0": 6.01, "r2SCAN": 5.12}, "below_conduction_band_in_HSE06_eV": 0.09}]}}, "states": [{"method": "HSE06", "charge": 2, "stable_for_fermi_levels_eV": [0.0, 4.04], "net_spin_μB": 0, "structure": "One Si lies on a 4-fold site of B, with 4 N at 1.66 to 1.70 Å. One Si lies on a 4-fold site of B, with 4 N at 1.66 to 1.70 Å. Those two atoms are 2.68 Å apart.", "energy_eV": {"HSE06": -959.666}, "of_which_Kumagai_Oba_correction_eV": 1.333, "nearest_atoms": ["Si 0.00 0.95 0.95", "Si 0.00 -0.95 -0.95", "N 0.99 -1.89 -1.89", "N 0.99 1.89 1.89", "N -0.97 1.88 -0.07", "N -0.97 0.07 -1.88", "N -0.97 -0.07 1.88", "N -0.97 -1.88 0.07", "N 1.04 0.00 0.00"]}, {"method": "HSE06", "charge": 1, "stable_for_fermi_levels_eV": [4.04, 4.36], "net_spin_μB": 1, "structure": "One Si lies on a 4-fold site of B, with 4 N at 1.70 to 1.74 Å. One Si lies on a 4-fold site of B, with 4 N at 1.70 to 1.74 Å. Those two atoms are 2.39 Å apart. Its largest moments, in μB, are 0.22 on Si, 0.22 on Si and 0.10 on N.", "energy_eV": {"HSE06": -955.631}, "of_which_Kumagai_Oba_correction_eV": 0.415, "nearest_atoms": ["Si 0.00 -0.84 0.84", "Si 0.00 0.84 -0.84", "N 0.93 -0.08 -1.92", "N 0.93 1.92 0.08", "N 0.93 -1.92 -0.08", "N 0.93 0.08 1.92", "N -1.23 0.00 0.00", "N -1.00 1.85 -1.85", "N -1.00 -1.85 1.85"]}, {"method": "HSE06", "charge": 0, "stable_for_fermi_levels_eV": [4.36, 5.79], "net_spin_μB": 0, "structure": "One Si lies on a 4-fold site of B, with 4 N at 1.71 to 1.82 Å and 1 Si at 2.18 Å. One Si lies on a 4-fold site of B, with 4 N at 1.71 to 1.82 Å and 1 Si at 2.18 Å. Those two atoms are 2.18 Å apart.", "energy_eV": {"HSE06": -951.274}, "of_which_Kumagai_Oba_correction_eV": 0, "nearest_atoms": ["Si 0.00 -0.77 0.77", "Si 0.00 0.77 -0.77", "N 0.90 1.96 0.08", "N 0.90 -0.08 -1.96", "N 0.90 0.08 1.96", "N 0.90 -1.96 -0.08", "N -1.37 0.00 0.00", "N -1.02 -1.83 1.83", "N -1.02 1.83 -1.83"], "next_state_found": {"method": "HSE06", "higher_by_eV": {"HSE06": 0.1}, "net_spin_μB": 0, "structure": "One Si lies on a 4-fold site of B, with 4 N at 1.69 to 1.77 Å and 1 B at 2.07 Å. One Si lies on a 4-fold site of B, with 4 N at 1.69 to 1.77 Å and 1 B at 2.07 Å. Those two atoms are 2.32 Å apart. Of the host's other atoms, these have drawn apart: B–N from 1.56 to 2.12 Å."}}, {"method": "HSE06", "charge": -2, "stable_for_fermi_levels_eV": null, "net_spin_μB": 0, "structure": "One Si lies on a 4-fold site of B, with 4 N at 1.72 to 1.83 Å, 2 B at 2.06 to 2.07 Å and 1 Si at 2.18 Å. One Si lies on a 4-fold site of B, with 4 N at 1.71 to 1.82 Å and 1 Si at 2.18 Å. Those two atoms are 2.18 Å apart. Of the host's other atoms, these have drawn together: B–B from 2.55 to 1.76 Å. Of the host's other atoms, these have drawn apart: B–N from 1.56 to 2.20 Å and B–N from 1.56 to 2.22 Å.", "energy_eV": {"HSE06": -938.371}, "of_which_Kumagai_Oba_correction_eV": 0.608}], "search": {"charges_tried": [-2, -1, 0, 1, 2, 3, 4], "r2SCAN_relaxations_in_the_small_cell": 310, "r2SCAN_relaxations_in_the_main_cell": 26, "HSE06_relaxations": 8}, "host_crystal": {"lattice": "relaxed in r²SCAN", "primitive_cell_Å": ["1.8048 -1.8048 0.0000", "-1.8048 0.0000 -1.8048", "1.8048 1.8048 0.0000"], "atoms_Å": ["B 0.0000 0.0000 0.0000", "N 0.9024 -0.9024 -0.9024"], "static_permittivity_in_r2SCAN_xx_yy_zz": [6.9, 6.9, 6.9], "supercells": {"small": {"atoms": 96, "nearest_image_Å": 8.8}, "main": {"atoms": 216, "nearest_image_Å": 10.8, "matrix": [[-3, 0, 3], [-3, 0, -3], [-3, -6, -3]], "k_point": [0.23, -0.23, -0.25]}, "large": {"atoms": 512, "nearest_image_Å": 14.4}}}, "run_times": ["search of many r²SCAN relaxations, four at a time, in the small cell, 9 runs (96 atoms): 219 to 734 s each on 16 vCPUs (AMD EPYC).", "r²SCAN relaxation, in the main cell, 28 runs: 24 to 113 s each on 8 vCPUs (AMD EPYC, Intel Xeon).", "HSE06 band edges, in the primitive cell (2 atoms): 5 s on 32 vCPUs (AMD EPYC).", "r²SCAN band edges, in the primitive cell, 2 runs (2 atoms): 6 to 28 s each on 32 vCPUs (AMD EPYC).", "HSE06 relaxation, in the main cell, 9 runs: 4 to 9 s each on one H100.", "r²SCAN relaxation, in the large cell, 4 runs: 4 to 8 s each on one H100.", "PBE0 relaxation, in the main cell, 4 runs: 4 to 6 s each on one H100.", "PBE0 band edges, in the primitive cell (2 atoms): 5 s on 32 vCPUs (AMD EPYC)."]}